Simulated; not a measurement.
{"formula": "Au2RhIn", "space_group": "P4/mmm", "property": "orbital make-up of the electronic states", "method": {"name": "r²SCAN, with Löwdin's projections of the states", "program": "our DFT code", "known_error": "In our tests on 61 crystals, our DFT code and VASP agreed within 0.05 eV on a centre and 1 point on a share nine times in ten, but another choice of orbitals often changes a share by 10 to 60% of itself, and typically moves a centre by 0.1 eV, or by 0.3 for an early metal's d and 0.7 for a metal's p."}, "notes": ["Our DFT code projects the states on free atoms' orbitals, made orthogonal by Löwdin's method, and our own script averages over energy, so counts and shares are approximate.", "A shell's centre is the mean energy of the middle 80% of its filled states, over all its element's atoms, and its marks are the means around their 10% and 90% points. Its count includes its share of the bonds, so a formally empty shell has one too.", "Energies are from the Fermi level, and states are counted down to −12 eV, or −17 for In 5s and In 5p. A shell may have gaps between its marks, so its centre is a mean and needn't be a level. Weight in a distant band can pull a mark far out, and the centre too.", "Densities of states are of both spins, and are converged to about 5%, except beside narrow peaks and in dips. Those at the Fermi level are averaged over about 0.1 eV, so beside a steep edge they take in its tail.", "The rest of the states lies in shells that aren't named, such as most elements' outer s, or in no orbital, as between the atoms. Most metals' empty p shells aren't projected on, so their neighbours' counts and shares take in part of that weight.", "These states are calculated without spin–orbit coupling, which would split Au 5d and In 5p."], "caution": "The crystal's structure or ground state is in some doubt; see the notes after the results.", "values": {"filled_shells": {"Au 5d": {"electrons_per_atom": 9.7, "centre_eV": -4.7, "lower_mark_eV": -6.3, "upper_mark_eV": -2.5}, "Rh 4d": {"electrons_per_atom": 8.6, "centre_eV": -1.79, "lower_mark_eV": -4.6, "upper_mark_eV": -0.7}, "In 5s": {"electrons_per_atom": 1.2, "centre_eV": -6.23, "lower_mark_eV": -8.9, "upper_mark_eV": -1.5}, "In 5p": {"electrons_per_atom": 2.1, "centre_eV": -4.36, "lower_mark_eV": -7.4, "upper_mark_eV": -1.3}}, "states_at_the_fermi_level_per_eV_per_atom": 0.22, "mean_states_per_eV_per_atom_in_ranges_from_the_fermi_level": {"−1.5 to 0 eV": 0.88, "−0.3 to 0 eV": 0.34, "0 to 0.3 eV": 0.19, "0 to 1.5 eV": 0.33}, "shares_at_the_fermi_level_percent": {"Rh 4d": 44, "In 5p": 19, "Au 5d": 10, "In 5s": 9, "the rest": 18}, "states_at_the_fermi_level_per_eV_per_atom_of_its_element": {"Au 5d": 0.044, "Rh 4d": 0.39, "In 5s": 0.078, "In 5p": 0.17}}, "structure": {"cell": {"a": 3.985, "c": 4.285}, "sites": [["Au", "2e", 0, 0.5, 0.5], ["Rh", "1a", 0, 0, 0], ["In", "1c", 0.5, 0.5, 0]], "relaxed_in": "r²SCAN", "starting_structure": "a calculated one from the Alexandria database"}, "ground_state": {"method": "r²SCAN", "program": "our DFT code", "energy_above_hull_meV_per_atom": 17, "magnetic_order": "none"}, "notes_on_the_results": {"notes": ["Within 1.5 eV of the Fermi level the density of states, per eV and atom and averaged over about 0.1 eV, is highest (1.49) at −1.15 eV. It stays above half of that from −2.28 to −0.58 eV, which reaches beyond those 1.5 eV. Within 1.5 eV of the Fermi level it is lowest (0.16) at +0.40 eV.", "The remaining notes are on the crystal's structure and ground state.", "The crystal's relaxation moved far from the starting structure.", "The crystal's relaxation began in space group P2/m with 4 atoms in the primitive cell, and ended within 0.03 Å of the higher symmetry of space group P4/mmm."]}, "run_times": {"this_property": ["Our DFT code, r²SCAN single point with density of states (4 atoms, 648 k-points, 4,335-point k-mesh for the density of states): 35 s on 4 vCPUs (Intel Xeon)."]}}